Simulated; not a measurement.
{"formula": "Ce4WO10", "space_group": "I4/m", "property": "magnetic ground state among collinear orders", "method": {"name": "r²SCAN+U (U = 1 eV on Ce and 3 eV on W)", "program": "dft", "known_error": "On oxides and halides of Ce and uranium we have tested it on only two measured magnets, which are too few to give its error."}, "notes": ["The moments are spins alone, and a site's is that within a sphere whose radius is about 0.4 of its atom's shortest bond. That holds only a third to three quarters of a 4d or 5d ion's spin.", "The values with spin–orbit coupling rest on a further run, with no atom moved and the spins started along c. All the others leave it out.", "The gap in r²SCAN+U may be too narrow, but a U on Mo or W can also open a gap in a crystal that is really a metal.", "The magnetic orders were compared without spin–orbit coupling, which is strong on W, and can change which is lowest."], "caution": "Some of these results are doubtful; see the notes after them.", "values": {"magnetic_order": "ferromagnetic", "kind_of_order_is_decided_in_this_method": true, "net_moment_μB_per_formula_unit": 2.0, "magnetisation_T": 0.12, "site_moments_μB": {"Ce": 0.04, "W": 1.14}, "with_spin_orbit": {"sizes_of_spin_moments_μB": {"W": 1.12}, "net_spin_moment_μB_per_formula_unit": 1.97}, "without_it_on_the_same_k_points": {"sizes_of_spin_moments_μB": {"W": 1.14}, "net_spin_moment_μB_per_formula_unit": 2.0}, "list_of_orders": [{"order": "parallel spins", "energy_meV_per_magnetic_atom": 0}, {"order": "spins opposed in none of the W–W pairs at 5.35 Å and half at 6.55 Å", "energy_meV_per_magnetic_atom": 0.9}, {"order": "spins opposed in none of the W–W pairs at 5.35 Å and 3/4 at 6.55 Å", "energy_meV_per_magnetic_atom": 1.4}, {"order": "spins opposed in none of the W–W pairs at 5.35 Å and all at 6.55 Å", "energy_meV_per_magnetic_atom": 1.6}, {"order": "spins opposed in all of the W–W pairs at 5.35 Å and half at 6.55 Å", "energy_meV_per_magnetic_atom": 1.9}]}, "structure": {"cell": {"a": 8.451, "c": 5.349}, "sites": [["Ce", "8h", 0.2028, 0.399, 0], ["W", "2a", 0, 0, 0], ["O", "4d", 0, 0.5, 0.25], ["O", "16i", 0.0977, 0.1895, 0.2375]], "relaxed_in": "r²SCAN+U (U = 1 eV on Ce and 3 eV on W)", "starting_structure": "a calculated one from the Alexandria database"}, "ground_state": {"method": "r²SCAN+U", "program": "dft", "energy_above_hull_meV_per_atom": 116}, "notes_on_the_results": {"notes": ["By their coarse meshes of k-points, the list's energies can be several meV off.", "This is the lowest state found from six collinear starts. The list's distances and energies, per W, are from rougher runs with fewer k-points, on the structure relaxed from parallel spins. With the full k-points, and relaxed only where that promised a gain, the best other state lies 1.0 meV per W higher. The list leaves out the state without moments, which lies at +1420.", "The electrons with a U may settle in several states, and this is the lowest that a search found in this cell."]}}